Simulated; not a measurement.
{"formula": "Cu2HgSnTe2S2", "space_group": "C2", "property": "Mössbauer parameters", "of": {"nucleus": "119Sn"}, "method": {"name": "r²SCAN+rVV10", "program": "dft", "known_error": "In our tests its isomer shifts missed 27 measured ones by 0.12 mm/s on average, and its splittings were typically a quarter off, and too large for tin(II)."}, "notes": ["The parameters are for atoms at rest. Velocities are for the γ ray of 23.87 keV. The splitting has the sign of eQVzz, for the excited level's tabulated quadrupole moment Q of −132 mb (Stone, IAEA, INDC(NDS)-0833, 2021).", "The isomer shift is against CaSnO₃ or SnO₂, from the density at the nucleus by a straight line that is fitted to the measured shifts of 27 sites. How well it ranks similar crystals hasn't been tested.", "Spin–orbit coupling is left out, which can move the gradients at and beside Hg, Sn and Te. In our tests it moved some heavy elements' by next to nothing, and Bi's in Bi₂Se₃ by over half.", "The remaining notes are on the crystal's structure and ground state.", "r²SCAN+rVV10 puts Cu's and Ag's filled d levels too high, so such a compound's gap is typically 0.6 to 1.1 eV too narrow, and can close."], "values": {"sites": {"Sn": {"isomer_shift_mm_per_s": 1.93, "quadrupole_splitting_mm_per_s": 0.31, "Vzz_1e21_V_per_m2": -3.67, "asymmetry": 0.14, "Vzz_axis": "at 74° to its shortest bond (to S)"}}}, "structure": {"cell": {"a": 12.928, "b": 5.87, "c": 5.886, "beta": 116}, "sites": [["Cu", "4c", 0.2498, 0, 0.3033], ["Hg", "2a", 0, 0.4863, 0], ["Sn", "2b", 0, 0.0386, 0.5], ["Te", "4c", 0.1473, 0.763, 0.8891], ["S", "4c", 0.1383, 0.251, 0.3928]], "relaxed_in": "r²SCAN+rVV10", "starting_structure": "a calculated one from the Open Quantum Materials Database"}, "ground_state": {"method": "r²SCAN+rVV10", "program": "dft", "energy_above_hull_meV_per_atom": 53, "magnetic_order": "none"}, "notes_on_the_results": {"notes": ["By Löwdin's projections, Sn's valence shell holds 1.37 s and 2.10 p electrons, of which the p orbital along the axis of Vzz holds 0.75 electrons, and the two across it 0.68 each on average. These counts move charge from anions to cations, so they compare only between sites with like neighbours, and to about 0.03 electron. In our tests an imbalance of under 0.2 electron followed the gradient poorly. In a few test crystals an s electron was worth about +3.6 mm/s of shift, and a p electron −0.4."]}, "run_times": {"this_property": ["r²SCAN+rVV10 single point with electric field gradients, 2 runs (8 atoms): 24 s (972 k-points) and 50 s (2,000 k-points) on 16 vCPUs (AMD EPYC).", "r²SCAN+rVV10 single point (8 atoms, 432 k-points): 20 s on 16 vCPUs (AMD EPYC).", "Together these used 25 vCPU-minutes."]}}